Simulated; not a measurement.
{"material": "Au₂Pb with In on 1 of 8 Pb sites", "family": "alloyed compounds of solder joints and wire bonds", "design": {"compound": "Au2Pb", "pad_additive": "none", "pad_percent": 10, "solder_additive": "In", "solder_percent": 10}, "formula": "Au16Pb7In", "started_from": "a structure of the plain compound from a list of calculated crystals, which a learned potential may have relaxed", "space_group_of_that_start": "Pbcn", "method": "r²SCAN, at 0 K, with the cell and atoms relaxed and without spin–orbit coupling", "check_against_measurements": {"summary": "For plain compounds the change of volume passed its check against diffraction, where differences between two missed by 1.6 percentage points (root mean square, 106 crystals), or 2.1 for those of Fe and Co (19). So did an additive's effect on it in alloys without Fe or Co, missing by 0.8 in 10 series. The heat was compared with calorimetry on 52 crystals, and on 11 additions, whose effects it missed by 3.7 kJ for each mole of atoms, against a bar of 2.5, and the energy above rivals is unchecked.", "properties": {"change of volume": {"bar": "missed, with an error in an additive's effect of 1.01 percentage points in alloys with Fe or Co, the only ones that missed, against a bar of 1 and 1.7 for predicting no change", "least_change_taken_as_resolved": "2.2 percentage points"}, "heat of reaction": {"bar": "missed, with an error in a change of 11 kJ for each mole of atoms, against a bar of 8 and 27 for predicting no change", "least_change_taken_as_resolved": "11.1 kJ/mol of atoms"}}}, "warnings": "The compound is in the lowest of the ordered structures that were tried, which isn't always the one that is known, and it may form only when hot or under pressure. Most measured compounds of Cu, Ni, Fe and Co give out more heat than is calculated, so a positive heat needn't mean that one doesn't form. The rivals are the elements and a list of binary compounds, calculated in the same way, with no solid solutions or ternary compounds. Phonons aren't tested.", "volume_change_on_forming_from_the_solid_elements_percent": -2.36, "heat_of_formation_kJ_per_mole_of_atoms": -6.52, "energy_above_its_rivals_kJ_per_mole_of_atoms": 0.92, "rivals_lowest_mixture_by_shares_of_the_atoms": {"Au2Pb": 0.875, "Au3In2": 0.042, "Au7In3": 0.083}, "largest_move_of_an_atom_on_relaxing_angstrom": 0.43, "largest_strain_of_the_cells_shape_percent": 0.5, "passes_the_test_of_stability": true, "test_of_stability": "On relaxing, no atom moves by over 0.6 Å and the cell's shape strains by at most 12%. The crystal also lies at most 5 kJ for each mole of atoms above its rivals, or, if the compound without additives already lies above its own rivals, at most 5 kJ more than that.", "volume_cubic_angstrom_per_atom": 21.358, "density_g_per_cm3": 15.28, "structure_before_relaxing": {"cell_angstrom": [[5.6798, 0.0, 0.0], [0.0, 7.9817, 0.0], [0.0, 0.0, 11.4063]], "symbols": ["In", "Pb", "Pb", "Pb", "Pb", "Pb", "Pb", "Pb", "Au", "Au", "Au", "Au", "Au", "Au", "Au", "Au", "Au", "Au", "Au", "Au", "Au", "Au", "Au", "Au"], "fractional_positions": [[0.98702, 0.62585, 0.87529], [0.51298, 0.87415, 0.37529], [0.51298, 0.12585, 0.12471], [0.98702, 0.37415, 0.62471], [0.01298, 0.37415, 0.12471], [0.48702, 0.12585, 0.62471], [0.48702, 0.87415, 0.87529], [0.01298, 0.62585, 0.37529], [0.01822, 0.0, 0.75], [0.48178, 0.5, 0.25], [0.98178, 0.0, 0.25], [0.51822, 0.5, 0.75], [0.21785, 0.72794, 0.62663], [0.28215, 0.77206, 0.12663], [0.28215, 0.22794, 0.37337], [0.21785, 0.27206, 0.87337], [0.78215, 0.27206, 0.37337], [0.71785, 0.22794, 0.87337], [0.71785, 0.77206, 0.62663], [0.78215, 0.72794, 0.12663], [0.0, 0.0, 0.0], [0.5, 0.5, 0.5], [0.5, 0.5, 0.0], [0.0, 0.0, 0.5]]}, "structure_after_relaxing": {"cell_angstrom": [[5.6654, 0.0093, 0.0259], [0.0129, 7.9653, 0.0026], [0.0522, 0.0041, 11.3591]], "symbols": ["In", "Pb", "Pb", "Pb", "Pb", "Pb", "Pb", "Pb", "Au", "Au", "Au", "Au", "Au", "Au", "Au", "Au", "Au", "Au", "Au", "Au", "Au", "Au", "Au", "Au"], "fractional_positions": [[0.97653, 0.62495, 0.86461], [0.51447, 0.87291, 0.37442], [0.52284, 0.12835, 0.12639], [0.97792, 0.3691, 0.624], [0.0223, 0.38367, 0.12587], [0.4752, 0.12368, 0.62768], [0.47919, 0.87303, 0.8759], [0.01397, 0.62353, 0.37722], [0.01336, -0.03024, 0.76862], [0.48953, 0.52334, 0.26115], [0.97478, -0.02918, 0.25991], [0.53357, 0.52322, 0.76385], [0.2012, 0.71509, 0.6243], [0.30443, 0.77898, 0.11739], [0.28515, 0.22233, 0.36206], [0.19312, 0.29856, 0.86255], [0.78546, 0.26984, 0.36483], [0.70001, 0.21681, 0.8639], [0.70181, 0.77869, 0.61349], [0.80987, 0.7277, 0.09155], [0.01648, 0.0372, 0.01413], [0.49675, 0.4768, 0.51182], [0.50378, 0.47647, 0.01239], [0.0082, 0.01514, 0.51194]]}, "additives_sites": "One ordered arrangement, the lowest that the learned potential PET-MAD found on relaxing candidates. It also gave the starting volume.", "unused_percentage": "Where the design's additive is \"none\", nothing is added, and the percentage beside it has no effect.", "run_times": ["search of arrangements with the learned potential PET-MAD (24 atoms): 24 s on 16 vCPUs (AMD EPYC).", "r²SCAN relaxation of the cell (24 atoms): 2,011 s on 16 vCPUs (AMD EPYC).", "r²SCAN relaxation of the cell (24 atoms): 867 s on 60 vCPUs (AMD EPYC).", "r²SCAN bands in the DFT code (24 atoms): 130 s on 60 vCPUs (AMD EPYC)."]}